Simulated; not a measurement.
{"formula": "Ge3AsP2", "space_group": "C2/m", "property": "phonon spectrum", "method": {"name": "harmonic phonons by finite displacements in r²SCAN+rVV10", "program": "The DFT code for the forces and phonopy 4.13 for the interpolation, with our own scripts for the force constants and sums", "known_error": "In our tests of r²SCAN on insulators without moments, the highest optical frequency at Γ, without any longitudinal shift, was typically 1.3% from the measured one (91 crystals) and the entropy at 298 K 1.2% (62), with nine in ten within about 6 and 4%, but one soft polar mode was 30% too low."}, "notes": ["The force constants are from frozen waves at 6 distinct wavevectors, on a superlattice that is at least 7 Å across.", "The LO–TO splitting is from Born charges and ε∞ found by perturbation theory with r²SCAN.", "The optical frequencies at Γ are without the shift of the longitudinal modes.", "The sums over the modes are given whether or not the crystal survives to each temperature, and leave out anharmonicity and thermal expansion.", "An instability between the calculated wavevectors could be missed, as could a weak one to a uniform strain.", "The Debye temperature is that of a Debye spectrum with the same mean frequency, and can lie far from the usual one, which rests on the sound waves.", "The dispersion's lines are in the reciprocal axes of the conventional cell, and run from Γ up to the wave that doubles the primitive cell. A point with * is interpolated, which is least sure for the lowest branches, and can make a real mode imaginary. At ζ = 0 the longitudinal modes have their shift for that direction. On a superlattice under 10 Å across, a low mode with * can be off by half or more, as one was in our test of HfVGe.", "Wavevectors q are in the reciprocal axes of the conventional cell."], "caution": "Some of these results are doubtful; see the notes after them.", "values": {"has_imaginary_modes": false, "highest_frequency_cm-1": 382, "optical_frequencies_at_gamma_cm-1": [64, 69, 69, 84, 92, 94, 109, 111, 121, 127, 141, 170, 187, 206, 210, 227, 257, 257, 264, 273, 279, 326, 337, 338, 339, 340, 352, 355, 356, 357, 365, 374, 375], "highest_longitudinal_frequency_at_gamma_cm-1": 380, "frequencies_at_zone_boundary_cm-1": {"q = (1, 0, 0)": [21, 39, 48, 63, 71, 74, 83, 91, 101, 105, 107, 110, 122, 155, 157, 185, 201, 218, 224, 256, 258, 264, 274, 279, 333, 333, 336, 338, 347, 354, 354, 356, 362, 362, 368, 378], "q = (0, 0, 1/2)": [29, 34, 36, 56, 68, 68, 86, 99, 103, 105, 107, 110, 125, 155, 163, 185, 201, 216, 227, 257, 258, 262, 275, 278, 333, 337, 337, 338, 348, 352, 354, 355, 362, 363, 367, 382], "q = (1, 0, 1/2)": [31, 36, 40, 69, 72, 79, 83, 91, 96, 109, 112, 120, 128, 142, 166, 184, 207, 207, 223, 256, 257, 265, 273, 278, 329, 336, 338, 340, 341, 353, 354, 358, 358, 364, 373, 374], "q = (1/2, 1/2, 0)": [77, 78, 83, 88, 99, 104, 108, 112, 126, 138, 143, 157, 169, 179, 179, 206, 212, 216, 219, 252, 255, 271, 272, 275, 302, 305, 311, 314, 335, 338, 344, 354, 360, 362, 372, 374], "q = (1/2, 1/2, 1/2)": [82, 82, 86, 89, 96, 102, 107, 115, 127, 140, 142, 160, 174, 174, 174, 205, 210, 216, 218, 251, 256, 269, 271, 275, 302, 305, 312, 313, 338, 339, 343, 354, 360, 361, 373, 373]}, "dispersion_cm-1": {"(ζ, 0, 0)": {"ζ = 0": [0, 0, 0, 64, 69, 69, 84, 92, 94, 109, 111, 121, 127, 142, 170, 187, 206, 211, 228, 257, 257, 264, 273, 279, 328, 337, 338, 339, 340, 352, 355, 356, 359, 365, 375, 377], "ζ = 1/2*": [17, 31, 42, 50, 67, 73, 86, 92, 101, 108, 111, 111, 123, 150, 164, 186, 203, 214, 226, 256, 258, 264, 274, 279, 330, 335, 336, 338, 347, 352, 354, 355, 360, 365, 371, 379], "ζ = 1": [21, 39, 48, 63, 71, 74, 83, 91, 101, 105, 107, 110, 122, 155, 157, 185, 201, 218, 224, 256, 258, 264, 274, 279, 333, 333, 336, 338, 347, 354, 354, 356, 362, 362, 368, 378]}, "(0, ζ, 0)": {"ζ = 0": [0, 0, 0, 64, 69, 69, 84, 92, 94, 109, 111, 121, 127, 141, 170, 187, 206, 210, 227, 257, 260, 264, 273, 279, 326, 338, 338, 339, 340, 355, 356, 357, 363, 365, 374, 375], "ζ = 1/2*": [78, 82, 82, 90, 94, 99, 111, 112, 130, 131, 145, 158, 169, 178, 180, 207, 211, 216, 219, 252, 256, 271, 272, 275, 302, 305, 313, 313, 336, 337, 345, 353, 361, 361, 373, 373], "ζ = 1": [21, 39, 48, 63, 71, 74, 83, 91, 101, 105, 107, 110, 122, 155, 157, 185, 201, 218, 224, 256, 258, 264, 274, 279, 333, 333, 336, 338, 347, 354, 354, 356, 362, 362, 368, 378]}, "(0, 0, ζ)": {"ζ = 0": [0, 0, 0, 64, 69, 69, 84, 92, 94, 109, 111, 121, 127, 142, 171, 187, 206, 211, 228, 257, 257, 264, 273, 279, 329, 337, 338, 339, 342, 352, 355, 356, 358, 365, 375, 378], "ζ = 1/4*": [18, 21, 41, 50, 64, 72, 87, 91, 100, 109, 111, 115, 125, 148, 168, 186, 204, 214, 227, 257, 257, 263, 273, 279, 331, 337, 337, 338, 347, 352, 354, 355, 360, 365, 370, 380], "ζ = 1/2": [29, 34, 36, 56, 68, 68, 86, 99, 103, 105, 107, 110, 125, 155, 163, 185, 201, 216, 227, 257, 258, 262, 275, 278, 333, 337, 337, 338, 348, 352, 354, 355, 362, 363, 367, 382]}}, "density_of_states": {"bin_width_cm-1": 20, "percent_of_modes": [0, 2, 3, 6, 8, 7, 5, 6, 4, 2, 8, 1, 6, 8, 0, 4, 8, 13, 9, 0]}, "mean_frequency_cm-1": 220, "mean_frequency_by_element_cm-1": {"Ge": 193, "As": 168, "P": 286}, "debye_temperature_of_the_mean_frequency_K": 422, "widest_gap_cm-1": 23, "branch_groups": [{"branches": 19, "range_cm-1": [0, 228], "kinetic_energy_percent": {"Ge": 59, "As": 23, "P": 18}}, {"branches": 5, "range_cm-1": [251, 279], "kinetic_energy_percent": {"Ge": 63, "As": 31}}, {"branches": 12, "range_cm-1": [302, 382], "kinetic_energy_percent": {"P": 69, "Ge": 30}}], "zero_point_energy_meV_per_atom": 41.0, "vibrational_free_energy_meV_per_atom": {"50 K": 40, "100 K": 37, "200 K": 22, "298 K": -3, "600 K": -122, "1000 K": -338}, "vibrational_entropy_J_per_K_mol_atoms": {"50 K": 3.0, "100 K": 9.1, "200 K": 20.4, "298 K": 28.8, "600 K": 45.3, "1000 K": 57.8}, "isochoric_heat_capacity_J_per_K_mol_atoms": {"50 K": 5.5, "100 K": 12.4, "200 K": 19.8, "298 K": 22.3, "600 K": 24.2, "1000 K": 24.7}, "isochoric_specific_heat_at_298_K_J_per_g_K": 0.378, "mean_on_site_force_constant_N_per_m": {"Ge": 204, "As": 152, "P": 167}, "rms_displacement_along_one_axis_at_298_K_Å": {"Ge": 0.099, "As": 0.104, "P": 0.101}, "rms_displacement_along_one_axis_at_0_K_Å": {"Ge": 0.042, "As": 0.043, "P": 0.05}, "rms_displacement_by_axis_at_298_K_Å": {"Ge": {"a": 0.113, "b": 0.088, "c": 0.102}, "As": {"a": 0.106, "b": 0.092, "c": 0.116}, "P": {"a": 0.115, "b": 0.093, "c": 0.099}}}, "structure": {"cell": {"a": 15.792, "b": 3.677, "c": 9.457, "beta": 103.54}, "sites": [["Ge", "4i", 0.0686, 0, 0.0932], ["Ge", "4i", 0.2584, 0, 0.7122], ["Ge", "4i", 0.3699, 0, 0.5701], ["As", "4i", 0.032, 0, 0.3353], ["P", "4i", 0.3371, 0, 0.3158], ["P", "4i", 0.346, 0, 0.9484]], "relaxed_in": "r²SCAN+rVV10", "starting_structure": "a calculated one, made by putting other elements into a structure from the Materials Project or the Crystallography Open Database and relaxing it with the learned potential PET-OMat"}, "ground_state": {"method": "r²SCAN+rVV10", "program": "dft", "energy_above_hull_meV_per_atom": 1, "magnetic_order": "none"}, "notes_on_the_results": {"notes": ["The zone's boundary is listed only where a wave doubles the cell. The softest mode there has 53% of its kinetic energy on Ge, 28% on As and 19% on P.", "The displacements are rough, since they rest on long waves that slide layers, chains or molecules past one another.", "The remaining notes are on the crystal's structure and ground state.", "At its size, the gap in r²SCAN+rVV10 is typically 20 to 40% too narrow, by our tests, and can be under half the real one."]}, "run_times": {"this_property": ["r²SCAN+rVV10 single point, 97 runs: from 17 s (12 atoms, 256 k-points) to 62 s (24 atoms, 128 k-points) on 16 vCPUs (AMD EPYC), summing to 66 min.", "r²SCAN DFPT permittivity and Born charges with their ground state (12 atoms, 108 k-points, 525-point k-mesh for the density and further k-points of its own for the field's response): 3.0 min on 16 vCPUs (AMD EPYC).", "phonopy, phonon spectrum and thermal properties from given force constants (12 atoms): 9 s on 4 vCPUs (Intel Xeon).", "phonopy, phonon density of states from given force constants (12 atoms): 4 s on 4 vCPUs (Intel Xeon).", "phonopy, phonon dispersion from given force constants (12 atoms): 1 s on 4 vCPUs (Intel Xeon).", "Together these used 18 vCPU-hours."]}}